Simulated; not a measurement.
{"formula": "Ca2Ag3Al4Sn", "space_group": "P-4m2", "property": "Bader charges", "method": {"name": "r²SCAN, with Bader's analysis of the density", "program": "our DFT code", "known_error": "In our tests on over 100 crystals, our DFT code's and VASP's mean charges of an element differed by 0.01 e in the median, and by about 0.3 e at most, in perchlorates, where our DFT code's match a calculation with all the electrons."}, "notes": ["Sites are numbered by element in the order of the structure's list, and are given only where an element's atoms differ by 0.05 e or more.", "A Bader charge is not an oxidation state: in a salt it's usually smaller, and in an alloy it also counts how the atoms share the space.", "Our own script averages the atoms' charges, and gives any maximum of the density on a bond between two like atoms of a non-metal or metalloid to those atoms.", "Electrons between the atoms, as in an electride, count as an atom's unless the density has a maximum there.", "The values leave out spin–orbit coupling."], "values": {"mean_charges_e": {"Ca": 1.41, "Ag": -1.74, "Al": 0.89, "Sn": -1.14}, "charges_of_unlike_sites_e": {"Ag1": -0.9, "Ag2": -2.16, "Al1": 0.99, "Al2": 0.98, "Al3": 0.79}, "mean_basin_volumes_Å3": {"Ca": 15.0, "Ag": 30.5, "Al": 15.1, "Sn": 31.6}}, "structure": {"cell": {"a": 4.313, "c": 11.493}, "sites": [["Ca", "2g", 0, 0.5, 0.2606], ["Ag", "1a", 0, 0, 0], ["Ag", "2g", 0, 0.5, 0.6328], ["Al", "1c", 0.5, 0.5, 0.5], ["Al", "1d", 0, 0, 0.5], ["Al", "2g", 0, 0.5, 0.8518], ["Sn", "1b", 0.5, 0.5, 0]], "relaxed_in": "r²SCAN", "starting_structure": "a calculated one from the Alexandria database"}, "ground_state": {"method": "r²SCAN", "program": "our DFT code", "energy_above_hull_meV_per_atom": 85, "magnetic_order": "none"}, "run_times": {"this_property": ["Our DFT code, r²SCAN single point with Bader charges (10 atoms, 384 k-points): 30 s on 4 vCPUs (AMD EPYC)."]}}